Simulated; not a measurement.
{"series": "The residual resistivity of Al (fcc) with Re on sites of Al", "what_changes": "their number", "about": "These values are gathered from the members' own records, and the series may have further members that aren't given here. A pair of members is compared in the methods that have both. The methods disagree on it if two put it in opposite orders, each by more than any stated margin, and it's otherwise too close to tell if one is within that margin. Signs are counted likewise. A percentage is null where the mean size is within the margin. Agreement between methods doesn't show that they're right.", "quantities": [{"quantity": "the residual resistivity, in µΩ·cm", "methods_and_checks": ["The Kubo–Greenwood formula on plane-wave DFT in VASP, with our own extrapolation from an added scattering rate η to none, in three random supercells of about 200 sites, with their atoms at rest after relaxations by a learned potential and then PBEsol. The cells' scatter leaves a value unsure by several per cent or more, in all the methods alike, so close members' order is unsure. We didn't calculate whether a crystal would hold so much disorder. We compared about 680 of our results with about 3 defects for each 100 sites, in PBEsol, with the dilute limit by another method and program, which they needn't match exactly. In hosts with ample carriers, about 530 defects with no spin gave a median of 0.99 times that limit, with four fifths between 0.78 and 1.22 times, and all between 0.3 and 2.5. Another 70 weak scatterers, whose limit is under 5 µΩ·cm, gave 0.8 to 2.3 times, and 34 that were run with spin 0.2 to 1.9. In semimetals and other hosts with few carriers, 46 gave 0.1 to 3.3 times. That leaves out the cases that we call unresolved and ten whose guests lay in another place, and no larger amount was compared. The functionals share these errors, so their spread is no bound on them. This method narrowly passed its lab check on crystals. r²SCAN (or PBEsol, for three with moments) was off by a factor of 1.32 on average, where our limit for passing is 1.35, against the measured residual resistivities of 21 crystals with 2 to 26% of vacancies or solutes. It gave 0.6 to 1.3 times the measured value, but 3.5 times for one nitride whose perfect crystal is unstable. It put in the right order all ten pairs that differ only in amount, and whose measured values differ by over 20%. None had interstitials or exchanged atoms, and none was of NiAl, TiN, Ru, Mo, Rh or Ir."], "members": [{"member": "2.9 for each 100 of all its sites", "r²SCAN": 20.3, "PBEsol": 19.4, "LDA": 19.0}, {"member": "12.0 for each 100 of all its sites", "r²SCAN": 93.9, "PBEsol": 92.6, "LDA": 92.2}], "agreement": {"margin": 2.0, "all methods": {"on_each_member's_sign": {"agree": 2, "disagree": 0}, "on_each_pair's_order": {"agree": 1, "disagree": 0}}, "PBEsol against r²SCAN": {"on_each_member's_sign": {"agree": 2, "disagree": 0}, "on_each_pair's_order": {"agree": 1, "disagree": 0}, "mean_difference": -1.1, "mean_absolute_difference_as_percent_of_the_mean_size": 1.9, "mean_absolute_difference_in_changes_between_members_as_percent_of_their_mean_size": 0.5}, "LDA against r²SCAN": {"on_each_member's_sign": {"agree": 2, "disagree": 0}, "on_each_pair's_order": {"agree": 1, "disagree": 0}, "mean_difference": -1.5, "mean_absolute_difference_as_percent_of_the_mean_size": 2.6, "mean_absolute_difference_in_changes_between_members_as_percent_of_their_mean_size": 0.5}}}]}